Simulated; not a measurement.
{"formula": "V2O(PO4)", "space_group": "I4_1/amd", "property": "surface energy and work function", "of": {"face": "(0 0 1)", "termination": "half a plane of V, with 2 O at 0.71 Å beneath it as cut"}, "method": {"name": "r²SCAN on a slab", "program": "dft", "known_error": "In our r²SCAN tests on four faces of Fe and Ni, work functions were 0.25 to 1.0 eV too low, and Fe's mean surface energy matched measurement; other magnets' are untested."}, "notes": ["The slab was started in the crystal's magnetic order, and no other was tried at the face.", "The surface stress is rough: in our test on one face of a metal, it went from 0.8 to 1.9 N/m with the mesh and the thickness.", "The moments are sizes, for each element's outermost atoms, however deep those lie. Each is within a sphere whose radius is about 0.4 of its atom's shortest bond, so a change in that bond at the face changes the value by that alone.", "The cut leaves half of one plane on each side, and a face that ends in a whole plane can have very different values.", "The cut breaks 20.6 V–O (2.05 to 2.07 Å) bonds per nm², for the two new faces together.", "The slab's atoms weren't shaken in DFT, so any distortion that orders the orbitals at the face may have been missed. In our tests with a U on six faces whose ions have a choice of orbitals, shaking lowered two surface energies, by 12 and 23%.", "The slab is bare and stoichiometric. A learned potential (PET-OMat) chose its cut and starting positions, from which r²SCAN relaxed it. A reconstruction may have been missed, and no other thickness was tried.", "The remaining notes are on the crystal's structure and ground state.", "Without a U, r²SCAN can turn an insulating oxide or halide with moments into a metal.", "r²SCAN can give a metal moments that are too large, or that the real one lacks, and can choose the wrong order."], "caution": "Some of these results are doubtful; see the notes after them.", "values": {"surface_energy_J_per_m2": 1.22, "work_function_eV": 3.73, "tensile_surface_stress_averaged_over_directions_N_per_m": -0.4, "outer_atoms_move_out_from_slab_middle_A": {"V": -0.51}, "moment_within_spheres_of_topmost_atoms_μB": {"V": 1.55}, "their_moment_within_spheres_in_the_crystal_μB": {"V": 1.91}}, "structure": {"origin_choice": 2, "cell": {"a": 5.391, "c": 12.352}, "sites": [["V", "8c", 0, 0, 0], ["P", "4b", 0, 0.25, 0.375], ["O", "4a", 0, 0.75, 0.125], ["O", "16h", 0, 0.0114, 0.3074]], "relaxed_in": "r²SCAN", "starting_structure": "a calculated one from the Materials Project", "slab": {"atoms": 64, "thickness_A": 12.4, "surface_cell": {"a": 5.39, "b": 10.78, "gamma": 90.0}}}, "ground_state": {"method": "r²SCAN", "program": "dft", "energy_above_hull_meV_per_atom": 0, "magnetic_order": "ferromagnetic"}, "notes_on_the_results": {"notes": ["In r²SCAN+U (U = 1 eV on V) the crystal is a metal. Here it's relaxed and cut without the U, which our slabs keep only for closed shells, or for magnets with a clear gap. The slab's d or f electrons may still have settled in other orbitals than the crystal's, which isn't checked directly."]}, "run_times": {"this_property": ["The learned potential PET-OMat, first guess at the structure, which DFT may not use (16 atoms): 13 s on 4 vCPUs (AMD EPYC).", "The learned potential PET-OMat, screening and relaxations of candidate slabs, 3 runs (at most 96 atoms): from 3.3 min (1 face) to 11 min (12 faces) on 16 vCPUs (AMD EPYC), summing to 20 min.", "r²SCAN relaxation in a fixed cell, 7 runs (spin-polarised, cell with vacuum): from 2.6 min (48 atoms, 25 k-points, 10 steps) to 19 min (96 atoms, 20 k-points, 12 steps) on 16 vCPUs (AMD EPYC), summing to 48 min.", "r²SCAN single point, 12 runs (spin-polarised): from 46 s (16 atoms, 1,088 k-points) to 9.2 min (96 atoms, 55 k-points, cell with vacuum) on 16 vCPUs (AMD EPYC), summing to 40 min.", "r²SCAN single point (96 atoms, 48 k-points, spin-polarised, cell with vacuum): 7.4 min on 32 vCPUs (AMD EPYC).", "Together these used 33 vCPU-hours.", "These runs were for 7 cuts of its faces together."]}}